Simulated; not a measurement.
{"material": "amorphous HfO₂", "defect": "Zr in place of Hf", "method": "These results are calculated by density functional theory, in the hybrid HSE06 unless a key names another functional. The film is modelled by 6 periodic cells, with no surface, which were chosen from 12 for a low energy and a wide gap. First the learned potential PET-MAD-S 1.6 quenched them from the melt at about 70 K/ps, with springs to keep hot anions from pairing. r²SCAN then aged each by keeping whichever of over 100 local disturbances lowered it, and r²SCAN+rVV10 relaxed it to zero stress. Plain r²SCAN then relaxed its atoms once more. Each site is a random Hf atom of a cell. The film only relaxes about the defect, and isn't melted or annealed with it, so an impurity that was there during growth may be bonded otherwise. Our plane-wave PAW DFT code relaxed each charge at fixed volume and spin, first in r²SCAN (500 eV) from distorted starts and from the neighbouring charges' structures, and then in HSE06 (450 eV) from the best of those, at Γ. Spin–orbit coupling and zero-point motion are left out. Charged cells have Kumagai and Oba's correction, and vertical levels that of Gake et al., both in our own code, with the film's dielectric constants from perturbation theory in r²SCAN, at Γ in one to three of its cells.", "known_error": "In our tests, mostly on vacancies, H and main-group guests in oxides and nitrides, a site's thermodynamic level in HSE06 moved by 0.05 eV in VASP at the same structures (root mean square), by 0.2 in a cell four times as large, and by 0.2 with 60% more starts, which moved a mean of six sites by 0.1. Most hardly moved, and a few by 1 eV or more. Those starts moved HSE06's vertical levels by 0.4 eV, and formation energies in both HSE06 and r²SCAN by 0.2, apart from two sites in Si₃N₄. Where we compared them, HSE06's gaps of such cells lay from about 1.5 eV under measured ones (SiO₂ and AlN) to about 1 over (Nb₂O₅), so whether a level near an edge is in a real film's gap isn't settled.", "check_against_measurements": "In HSE06, eleven vertical levels in amorphous oxides were 0.9 eV from measured absorption, photoemission and detrapping energies (root mean square), which misses our bar of 0.6, though an absorption also has the attraction that these leave out. The error in a change was 1.2 eV, against 2.1 for predicting none. HSE06's thermodynamic levels in two silicate glasses failed against redox potentials in melts: under 80% of pairs were in order, and changes were worse than predicting none. A melt compensates each charge and these cells don't, and the errors follow the defect's charge, by about 1 eV for each unit.", "definitions": "A level is the Fermi level at which two relaxed charges are equal in energy, whatever barrier lies between them. A vertical level keeps the atoms of its first charge, and has no attraction between electron and hole. Each method's edges are its own highest filled and lowest empty levels of the same cell with nothing added. They can be tail states, and they and the film's own traps can lie on the miscoordinated atoms that a fast quench leaves. U is the level at which a charge gains an electron less that at which it loses one. It is given only at sites where every carrier is on or beside the defect, and the spin on the Zr changes in both steps with no bond between anions made or broken, so its mean needn't be the difference of the mean levels. A carrier counts as spread if under about half of it lies in a sphere of 15 atoms' volume. So small a cell can't hold a shallow, hydrogen-like state. A state with no unpaired electron is spin-restricted. Each method has its own state of each charge, which is the lowest that it found, except that one with a spread carrier has to be 0.7 eV lower to count, and one with a carrier trapped elsewhere 0.5 eV. Charges that weren't tried can be lower, as the film itself can trap further carriers. A bond is any contact within 0.45 Å of the covalent radii's sum that no third atom bridges at over 80°. Formation energies have the Fermi level at the method's own valence edge, and exchange atoms with ω-Zr and hcp Hf. They leave out what the glass itself gained, where undoing the defect shows a gain. If the Zr held all the change, its formal valence would be the charge plus 4. An atom's spin or share is that in its Voronoi cell.", "charges_tried": ["+1", "0", "−1"], "site": "5 of 6", "place_angstrom": [2.74, 8.35, 3.7], "bonds_of_the_Hf_that_was_there_in_r2scan": "O at 2.04, O at 2.08, O at 2.12, O at 2.19, O at 2.19, O at 2.25, O at 2.25 Å", "the_host_cells_atoms_by_number_of_bonds_in_r2scan": {"Hf": {"5": 1, "6": 17, "7": 16, "8": 1, "9": 1}, "O": {"2": 2, "3": 48, "4": 22}}, "structure_before_relaxing_made_from_the_r2scan_host": {"lattice_angstrom": [[11.121, 0.202, -0.323], [0.203, 11.042, -0.149], [-0.323, -0.149, 10.817]], "positions_angstrom": {"Hf1": [4.98, 5.27, 3.17], "Hf2": [10.66, 5.91, 9.07], "Hf3": [10.78, 9.32, 4.62], "Hf4": [8.72, 0.39, 9.89], "Hf5": [2.32, 7.56, 9.04], "Hf6": [1.1, 0.61, 3.82], "Hf7": [5.89, 2.84, 9.09], "Hf8": [9.4, 3.11, 7.99], "Hf9": [2.0, 3.44, 8.98], "Hf10": [10.93, 4.09, 4.29], "Hf11": [3.6, 10.79, 1.56], "Hf12": [7.27, 9.58, 3.83], "Hf13": [7.41, 6.51, 8.43], "Hf14": [3.95, 2.83, 0.96], "Hf15": [3.06, 3.45, 5.33], "Hf16": [5.07, 8.08, 0.46], "Hf17": [4.77, 7.04, 6.09], "Hf18": [9.9, 5.91, 1.85], "Hf19": [1.32, 6.04, 6.31], "Hf20": [1.15, 1.34, 0.29], "Hf21": [9.69, 2.65, 1.61], "Hf22": [10.43, 8.99, 8.41], "Hf23": [6.66, 0.23, 1.15], "Hf24": [2.11, 5.66, 0.87], "Hf25": [8.87, 1.4, 5.24], "Hf26": [3.83, 10.67, 5.91], "Hf27": [0.79, 0.04, 7.75], "Hf28": [7.2, 9.42, 6.94], "Hf29": [5.41, 1.33, 4.02], "Hf30": [8.52, 8.48, 0.38], "Hf31": [6.93, 5.32, 0.62], "Hf32": [4.43, 10.72, 9.2], "Hf33": [6.43, 3.91, 5.71], "Hf34": [0.59, 8.79, 1.26], "Hf35": [8.18, 6.65, 5.09], "O36": [8.67, 4.35, 1.07], "O37": [10.14, 7.97, 1.64], "O38": [5.57, 1.1, 10.1], "O39": [9.6, 5.77, 3.84], "O40": [1.12, 7.64, 5.08], "O41": [0.56, 7.69, 10.29], "O42": [5.56, 6.47, 1.66], "O43": [5.19, 10.17, 0.38], "O44": [9.01, 8.42, 4.2], "O45": [1.25, 2.38, 4.8], "O46": [3.94, 3.25, 9.78], "O47": [5.96, 7.8, 7.59], "O48": [0.91, 9.47, 3.23], "O49": [6.46, 4.76, 9.46], "O50": [1.7, 5.43, 9.55], "O51": [2.92, 0.15, 7.9], "O52": [0.31, 6.98, 7.92], "O53": [10.58, -0.02, 9.11], "O54": [3.12, 10.57, 3.61], "O55": [3.07, 6.75, 7.3], "O56": [9.07, 7.45, 9.44], "O57": [3.5, 6.95, 0.02], "O58": [9.49, 2.67, 3.74], "O59": [3.82, 1.52, 5.39], "O60": [0.0, 3.83, 8.78], "O61": [4.81, 3.33, 3.99], "O62": [5.56, 10.47, 4.6], "O63": [1.73, 7.18, 2.15], "O64": [0.06, 5.55, 0.54], "O65": [4.97, 1.23, 2.02], "O66": [7.13, 9.21, 1.81], "O67": [4.55, 5.03, 5.66], "O68": [10.21, 1.58, 6.78], "O69": [8.44, 3.38, 6.28], "O70": [6.57, 8.01, 5.03], "O71": [6.51, 7.24, 10.26], "O72": [10.36, 2.31, -0.39], "O73": [5.53, 10.49, 7.42], "O74": [10.8, 5.14, 6.0], "O75": [7.87, 2.03, 8.84], "O76": [2.0, 3.34, 0.27], "O77": [7.16, 0.42, 3.14], "O78": [8.53, 7.67, 6.91], "O79": [7.39, 10.06, 10.35], "O80": [1.75, 4.89, 4.66], "O81": [3.7, 8.69, 5.56], "O82": [8.36, -1.0, 8.35], "O83": [6.99, 5.67, 6.59], "O84": [2.42, 1.56, 2.18], "O85": [3.38, 4.58, 2.01], "O86": [4.05, 6.82, 4.01], "O87": [1.18, 1.61, 9.02], "O88": [6.84, 5.29, 4.09], "O89": [5.77, 3.83, 1.31], "O90": [3.92, 8.78, 2.04], "O91": [2.39, 3.99, 7.09], "O92": [8.87, 5.04, 8.53], "O93": [8.27, 1.39, 0.86], "O94": [10.12, 9.84, -0.04], "O95": [8.08, 10.58, 5.48], "O96": [11.11, 1.24, 1.8], "O97": [1.44, 9.28, 8.47], "O98": [1.82, 10.35, 0.72], "O99": [5.49, 3.0, 7.24], "O100": [10.67, 9.74, 6.53], "O101": [1.69, 10.79, 5.66], "O102": [6.91, 2.06, 5.01], "O103": [10.45, 11.26, 4.11], "O104": [3.31, 0.96, -0.1], "O105": [8.13, 6.72, 1.45], "O106": [3.96, 8.71, 9.39], "O107": [11.02, 4.19, 2.27], "Zr108": [2.74, 8.35, 3.7]}}, "gap_in_hse06_ev": 5.72, "gap_in_r2scan_ev": 4.56, "levels": [{"charges": "+1/0", "above_valence_edge_in_hse06_ev": 0.88, "below_conduction_edge_in_hse06_ev": 4.84, "above_valence_edge_in_r2scan_ev": 0.21, "notes_on_hse06": ["Here a carrier lies mainly on the film's atoms beyond the defect's first neighbours at charge +1, in a trap that the film has anyway or that the defect made."]}, {"charges": "0/−1", "above_valence_edge_in_hse06_ev": 5.01, "below_conduction_edge_in_hse06_ev": 0.7, "above_valence_edge_in_r2scan_ev": 4.19}], "vertical_levels": [{"from_charge": "−1", "to_charge": "0", "above_valence_edge_in_hse06_ev": 3.85, "below_conduction_edge_in_hse06_ev": 1.86}], "states_in_hse06": [{"charge": "+1", "unpaired_electrons": 1, "carriers": "some trapped elsewhere in the film", "lowest_of_the_charges_tried_at_fermi_levels": "below 0.88 eV", "formation_energy_in_r2scan_ev": -0.05, "correction_included_in_hse06_ev": -0.01, "bonds_of_the_added_Zr": "O at 2.03, O at 2.11, O at 2.12, O at 2.21, O at 2.23, O at 2.23, O at 2.24 Å", "atoms_with_most_spin": [{"atom": "O84", "spin": 0.67, "from_the_added_atom_angstrom": 4.5, "bonds": "Hf at 2.21, Hf at 2.26, Hf at 2.50, Hf at 2.72 Å"}, {"atom": "O96", "spin": 0.29, "from_the_added_atom_angstrom": 4.9, "bonds": "Hf at 2.09, Hf at 2.11, Hf at 2.22 Å"}], "other_minima": [{"uncorrected_energy_over_this_in_hse06_ev": 0.34, "unpaired_electrons": 1}, {"uncorrected_energy_over_this_in_hse06_ev": 0.5, "unpaired_electrons": 1, "carriers": "on or beside the defect"}], "unpaired_electrons_tried_in_either_method": [1], "starts": {"HSE06": 3, "r²SCAN": 8}, "largest_force_ev_per_angstrom": 0.039, "relaxed_positions_of_atoms_that_moved_over_0.15_angstrom": {"Hf20": [1.11, 1.24, 0.05], "O84": [2.44, 1.58, 2.39], "O96": [11.42, 1.44, 1.79]}}, {"charge": "0", "unpaired_electrons": 0, "lowest_of_the_charges_tried_at_fermi_levels": "above 0.88 eV and below 5.01 eV", "formation_energy_in_r2scan_ev": 0.15, "bonds_of_the_added_Zr": "O at 2.04, O at 2.08, O at 2.12, O at 2.20, O at 2.21, O at 2.25, O at 2.27 Å", "unpaired_electrons_tried_in_either_method": [0], "starts": {"HSE06": 1, "r²SCAN": 8}, "largest_force_ev_per_angstrom": 0.018}, {"charge": "−1", "unpaired_electrons": 1, "carriers": "on or beside the defect", "lowest_of_the_charges_tried_at_fermi_levels": "above 5.01 eV", "formation_energy_in_r2scan_ev": 4.34, "correction_included_in_hse06_ev": 0.15, "bonds_of_the_added_Zr": "O at 2.10, O at 2.12, O at 2.16, O at 2.24, O at 2.25, O at 2.25, O at 2.36 Å", "atoms_with_most_spin": [{"atom": "Zr108", "spin": 0.41}, {"atom": "Hf34", "spin": 0.12, "from_the_added_atom_angstrom": 3.1, "bonds": "O at 2.02, O at 2.06, O at 2.07, O at 2.11, O at 2.12, O at 2.13 Å"}], "unpaired_electrons_tried_in_either_method": [1], "starts": {"HSE06": 1, "r²SCAN": 6}, "largest_force_ev_per_angstrom": 0.031, "relaxed_positions_of_atoms_that_moved_over_0.15_angstrom": {"O46": [3.88, 3.14, 9.65], "O85": [3.54, 4.55, 1.9], "O89": [5.91, 3.6, 0.75], "O90": [4.14, 8.76, 2.11]}}]}